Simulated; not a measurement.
{"formula": "Hf2RhIr", "space_group": "Cmcm", "property": "optical response and colour of a metal", "method": {"name": "r²SCAN", "program": "dft", "known_error": "In our tests on 21 metals, its reflectance near 633 nm missed the measured one by 4 percentage points in the median, but by 19 to 28 in copper, TiN and AuAl₂, and in an earlier test by 38 in VN."}, "notes": ["The spectrum is that of independent particles, without local fields or spin–orbit coupling. The free electrons' damping isn't calculated, but taken as 0.1 eV. The transitions between bands are smeared by 0.1 eV, and their lifetimes, which would smooth peaks and dips, are left out.", "A reflectance is a flat surface's at normal incidence, and the colour is that of its mirror reflection in daylight. They and ε are means over polarisations. The film is free-standing and has that mean ε, and the sunlight is AM1.5G. The sphere is far smaller than the wavelength, and a value for a range is a mean over photon energy. The dip is the lowest clear local minimum from 390 to 750 nm, and its place is only rough.", "The lowest plasmon is taken as the first energy at which ε₁ rises through zero with an ε₂ under 2, or under 5 if that zero is sharp. The strongest peak of energy loss can lie far higher. Over 8 eV ε₁ often grazes zero, so the plasmon can be many eV wide, and another zero could have counted. Its energy hasn't been tested against measurement."], "structure": {"cell": {"a": 3.308, "b": 19.48, "c": 4.384}, "sites": [["Hf", "4c", 0, 0.0608, 0.25], ["Hf", "4c", 0, 0.8061, 0.25], ["Rh", "4c", 0, 0.6685, 0.25], ["Ir", "4c", 0, 0.4423, 0.25]], "relaxed_in": "r²SCAN", "starting_structure": "a calculated one from the Open Quantum Materials Database"}, "values": {"unscreened_plasma_energy_of_free_electrons_eV": 3.67, "least_unscreened_plasma_energy_over_polarisations_eV": 1.86, "polarisation_of_plasmon_and_onset": "along a", "lowest_plasmon_eV": 13.03, "interband_onset_eV": null, "reflectance_percent": {"450 nm": 43, "550 nm": 49, "633 nm": 52, "650 nm": 53}, "permittivity_at_633_nm": {"ε1": 2.2, "ε2": 21}, "dip_in_reflectance": {"wavelength_nm": 410, "reflectance_percent": 40}, "interband_ε2": {"0.5 eV": 42, "0.75 eV": 33, "1 eV": 28, "1.25 eV": 27, "1.5 eV": 25, "2 eV": 20, "3 eV": 12, "5 eV": 15}, "colour_CIELAB": {"L*": 75, "a*": 1, "b*": 5, "C*": 5}, "sunlight_absorbed_by_an_opaque_piece_percent": 45, "daylight_through_a_10_nm_film_percent": 25, "width_of_hyperbolic_range_eV": 0.0, "absorption_of_a_small_sphere_in_water_um2_per_um3": {"400 to 700 nm": 14, "700 to 1350 nm": 4.5}, "mean_interband_ε2_from_800_to_2500_nm": 30}, "ground_state": {"method": "r²SCAN", "program": "dft", "energy_above_hull_meV_per_atom": 43, "magnetic_order": "none"}, "notes_on_the_results": {"notes": ["The free electrons' plasma energy is 3.67 eV (5.2 along a, 1.9 along b and 3.2 along c). The plasmon is given for light polarised along a, where the crystal conducts best. That polarisation's ε₁ first rises through zero at 1.94 eV, but with an ε₂ of 9.9 that is too damped to count as a plasmon. The lowest zero that is sharp, or has little loss, is the plasmon at 13.03 eV.", "Up to 8 eV, the mean ε₂ of the transitions between bands has a local peak of 17 at 4.5 eV. For light polarised along a, the ε₂ of the transitions between bands is already over 1 at 0.3 eV, the lowest energy that is looked at, so no onset is given. A clear window, in which it stays under 1 just above the plasmon, is looked for only where the plasmon lies under 5 eV.", "At 633 nm, by axis, ε is 0.29 + 9.9i along a, 4.8 + 29i along b and 1.6 + 25i along c. Depending on the polarisation, it reflects 41% along a, 57% along b and 56% along c, a contrast of 16 points.", "The absorption of a small sphere of it in water has no strong, clear peak between 0.5 and 5 eV, but rises to 36 μm² per μm³ by 5 eV. The sphere's plasmon needs ε₁ near −3.5 and a small ε₂.", "From 0.3 eV, the lowest energy that is looked at, to 1.94 eV, ε₁ is negative for one polarisation and positive for another, and that is the widest of several such stretches. But to count as hyperbolic it has to be larger in size than ε₂ in both, and no such range is 0.05 eV wide. Within that stretch it comes nearest at 1.08 eV, where ε is −28 + 29i along a, 30 + 31i along b and 20 + 26i along c.", "The remaining notes are on the crystal's structure and ground state.", "The crystal lies 43 meV per atom above another structure of this formula, one from OQMD in space group Cmcm too but with its atoms arranged differently."]}, "run_times": {"this_property": ["r²SCAN single point with independent-particle optics (8 atoms, 450 k-points, 225-point k-mesh for the optics, 170 bands, k·p interpolation between the k-points): 3.5 min on 4 vCPUs (Intel Xeon)."]}}